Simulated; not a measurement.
{"formula": "Mn3Sc3Se8", "space_group": "R-3m", "property": "altermagnetism and spin splitting", "method": {"name": "r²SCAN", "program": "dft", "known_error": "Its classing of a given order agreed with a second analysis for all 137 antiferromagnets in our tests, so it is as sure as the calculated order and structure."}, "notes": ["These values belong to the calculated collinear order, which may well not be the real one, and another order would have others.", "The remaining notes are on the crystal's structure and ground state.", "r²SCAN can choose the wrong magnetic order, or give one to a crystal that really has none."], "caution": "The crystal's structure or ground state is in some doubt; see the notes after the results.", "values": {"is_altermagnet": false, "largest_spin_moment_within_a_sphere_μB": 4.24}, "structure": {"cell": {"a": 7.813, "c": 19.075}, "sites": [["Mn", "3a", 0, 0, 0], ["Mn", "6c", 0, 0, 0.3751], ["Sc", "9d", 0.5, 0, 0.5], ["Se", "6c", 0, 0, 0.2438], ["Se", "18h", 0.1563, 0.8437, 0.0834]], "relaxed_in": "r²SCAN", "starting_structure": "a calculated one from the Alexandria database"}, "ground_state": {"method": "r²SCAN", "program": "dft", "energy_above_hull_meV_per_atom": 24, "magnetic_order": "antiferromagnetic"}, "notes_on_the_results": {"notes": ["In the calculated order, spins are opposed in 1/3 of the Mn1–Mn2 pairs at 4.58 Å and in all of the Mn2–Mn2 pairs at 4.77 Å. An element's sites are numbered as they come in the structure. The real crystal's pattern can be another.", "It isn't an altermagnet, since a translation takes one spin's atoms to the other's, which makes the two spins' bands the same at every k-point. None of the orders that were searched is one.", "The remaining notes are on the crystal's structure and ground state.", "In its magnetic order, a distortion strains the crystal by up to 2.1% and shifts atoms by up to 0.09 Å, which is averaged out in the structure that is given.", "Calculated moments can open a gap as narrow as this crystal's in one that is really a metal, as r²SCAN's do in TaSe₂, though a real gap may also be wider."]}}